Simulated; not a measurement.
{"formula": "Ca3PtCu", "space_group": "Pmmn", "property": "Bader charges", "method": {"name": "r²SCAN, with Bader's analysis of the density", "program": "our DFT code", "known_error": "In our tests on over 100 crystals, our DFT code's and VASP's mean charges of an element differed by 0.01 e in the median, and by about 0.3 e at most, in perchlorates, where our DFT code's match a calculation with all the electrons."}, "notes": ["Sites are numbered by element in the order of the structure's list, and are given only where an element's atoms differ by 0.05 e or more.", "A Bader charge is not an oxidation state: in a salt it's usually smaller, and in an alloy it also counts how the atoms share the space.", "Our own script averages the atoms' charges, and gives any maximum of the density on a bond between two like atoms of a non-metal or metalloid to those atoms.", "Electrons between the atoms, as in an electride, count as an atom's unless the density has a maximum there.", "The values leave out spin–orbit coupling."], "structure": {"origin_choice": 2, "cell": {"a": 4.299, "b": 9.099, "c": 6.574}, "sites": [["Ca", "2a", 0.25, 0.25, 0.2337], ["Ca", "4e", 0.25, 0.0536, 0.7236], ["Pt", "2b", 0.25, 0.75, 0.4636], ["Cu", "2b", 0.25, 0.75, 0.0829]], "relaxed_in": "r²SCAN", "starting_structure": "a calculated one from the Alexandria database"}, "values": {"mean_charges_e": {"Ca": 1.27, "Pt": -2.34, "Cu": -1.48}, "charges_of_unlike_sites_e": {"Ca1": 1.21, "Ca2": 1.31}, "mean_basin_volumes_Å3": {"Ca": 16.5, "Pt": 41.9, "Cu": 37.1}}, "ground_state": {"method": "r²SCAN", "program": "our DFT code", "energy_above_hull_meV_per_atom": 73, "magnetic_order": "none"}, "run_times": {"this_property": ["Our DFT code, r²SCAN single point with Bader charges (10 atoms, 360 k-points): 26 s on 4 vCPUs (AMD EPYC)."]}}